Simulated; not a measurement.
{"formula": "Ba4Ti11O26", "space_group": "P1", "property": "surface energy and band edges", "of": {"face": "(0 1 0)", "terminations": ["half a plane of Ba, with O at 0.81 Å beneath it as cut", "half a plane of Ba, with O at 0.14 Å beneath it as cut"]}, "method": {"name": "r²SCAN on a slab", "program": "dft"}, "notes": ["The cut leaves half of one plane on each side, and a face that ends in a whole plane can have very different values.", "The cut breaks 23.9 Ba–O (2.59 to 3.22 Å) and 1.4 Ti–O (1.97 Å) bonds per nm², for the two new faces together.", "The slab's two sides differ, so its energy and stress are their means, and any pair of numbers is in the order of the terminations.", "The slab is bare and stoichiometric. A learned potential (PET-OMat) chose its cut.", "The remaining notes are on the crystal's structure and ground state.", "In a wide-gap oxide of Ti, V, Nb, Ta, Mo or W, the gap in r²SCAN is typically 0 to 15% below the measured edge of absorption, by our tests."], "caution": "Some of these results are doubtful; see the notes after them.", "structure": {"cell": {"a": 7.769, "b": 7.886, "c": 9.938, "alpha": 91.8, "beta": 113.01, "gamma": 104.22}, "sites": [["Ba", "1a", 0, 0, 0], ["Ba", "1a", 0.1627, 0.798, 0.4339], ["Ba", "1a", 0.5135, 0.9904, 0.0004], ["Ba", "1a", 0.6832, 0.7987, 0.4357], ["Ti", "1a", 0.041, 0.5591, 0.7904], ["Ti", "1a", 0.1557, 0.2394, 0.6748], ["Ti", "1a", 0.2349, 0.6603, 0.127], ["Ti", "1a", 0.3424, 0.4285, 0.4612], ["Ti", "1a", 0.3741, 0.3995, 0.0114], ["Ti", "1a", 0.4549, 0.1422, 0.3256], ["Ti", "1a", 0.5479, 0.5709, 0.7954], ["Ti", "1a", 0.6503, 0.2376, 0.6721], ["Ti", "1a", 0.843, 0.4253, 0.4583], ["Ti", "1a", 0.8507, 0.4028, 0.0109], ["Ti", "1a", 0.9528, 0.1406, 0.3227], ["O", "1a", 0.0328, 0.0519, 0.5282], ["O", "1a", 0.0934, 0.3872, 0.4763], ["O", "1a", 0.1059, 0.4229, 0.9874], ["O", "1a", 0.1617, 0.7554, 0.9326], ["O", "1a", 0.2218, 0.1618, 0.8493], ["O", "1a", 0.2239, 0.1773, 0.3409], ["O", "1a", 0.2826, 0.4999, 0.803], ["O", "1a", 0.3049, 0.5651, 0.3143], ["O", "1a", 0.3487, 0.9048, 0.2291], ["O", "1a", 0.3955, 0.2408, 0.1456], ["O", "1a", 0.4095, 0.3001, 0.6545], ["O", "1a", 0.4582, 0.6211, 0.115], ["O", "1a", 0.4684, 0.6308, 0.6014], ["O", "1a", 0.5314, 0.0482, 0.524], ["O", "1a", 0.5847, 0.3776, 0.4704], ["O", "1a", 0.5935, 0.4145, 0.9676], ["O", "1a", 0.6493, 0.78, 0.89], ["O", "1a", 0.7216, 0.1649, 0.8478], ["O", "1a", 0.7217, 0.1772, 0.3461], ["O", "1a", 0.7829, 0.4999, 0.8015], ["O", "1a", 0.812, 0.5632, 0.3306], ["O", "1a", 0.8547, 0.9266, 0.2346], ["O", "1a", 0.8853, 0.2496, 0.1446], ["O", "1a", 0.9158, 0.3058, 0.6661], ["O", "1a", 0.973, 0.6416, 0.6161], ["O", "1a", 0.982, 0.6253, 0.115]], "relaxed_in": "r²SCAN", "starting_structure": "a calculated one from the Materials Project", "slab": {"atoms": 123, "thickness_A": 22.7, "surface_cell": {"a": 7.77, "b": 9.94, "gamma": 67.0}}}, "values": {"mean_surface_energy_J_per_m2": null, "ionisation_energy_eV": null, "electron_affinity_eV": null}, "ground_state": {"method": "r²SCAN", "program": "dft", "energy_above_hull_meV_per_atom": 35, "magnetic_order": "none"}, "notes_on_the_results": {"notes": ["As cut, the slab has an electric field inside, from a polar cut or from charge that passes between its sides, and it wasn't relaxed. Another termination of this face needn't have one. Such a field tilts a slab's levels, and makes its energy depend on its thickness. So its figures are unreliable, and none is given as a value.", "The remaining notes are on the crystal's structure and ground state.", "Another structure of this formula, one from the Materials Project in space group P1 too but with its atoms arranged differently, lies 12 meV per atom below the crystal."], "on_the_method": {"known_error": "None applies, since it gives no value."}}, "run_times": {"this_property": ["The learned potential PET-OMat, first guess at the structure, which DFT may not use (41 atoms): 20 s on 4 vCPUs (AMD EPYC).", "The learned potential PET-OMat, screening and relaxations of candidate slabs, 6 runs: from 2.4 min (at most 128 atoms, 1 face) to 11 min (at most 128 atoms, 13 faces) on 16 vCPUs, summing to 28 min.", "r²SCAN single point, 30 runs: from 12 s (41 atoms, 36 k-points) to 21 min (123 atoms, 42 k-points, cell with vacuum) on 16 vCPUs, summing to 3.0 h.", "r²SCAN single point (205 atoms, 28 k-points, cell with vacuum): 11 min on 32 vCPUs (Intel Xeon).", "r²SCAN relaxation in a fixed cell, 2 runs (3 k-points, cell with vacuum, 9 steps): 3.8 min (123 atoms) and 6.1 min (205 atoms) on 16 vCPUs (Intel Xeon).", "r²SCAN single point with band energies, 3 runs: from 16 s (41 atoms, 18 k-points, bands at 1 k-point) to 11 min (205 atoms, 6 k-points, bands at 17 k-points, cell with vacuum) on 16 vCPUs (Intel Xeon), summing to 12 min.", "HSE06 single point with band energies (41 atoms, 12 k-points, bands at 4 k-points): 1.9 min on 16 vCPUs (Intel Xeon).", "HSE06 single point (123 atoms, 2 k-points, cell with vacuum): 5.1 min on 16 vCPUs (Intel Xeon).", "Together these used 70 vCPU-hours.", "These runs were for 9 cuts of its faces together."]}}